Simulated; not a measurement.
{"step": "cyclo[C(CH2CH3)(SiCl2)CHCHCHCH]* → cyclo[C(CH2CH3)(SiCl)CHCHCHCH]* + Cl*", "face": "NiSi(010)", "about": "Part of a network of reactions for the thermal atomic layer deposition of NiSi on itself. The slab was cut from the crystal at rev-vdW-DF2's lattice (a = 5.156, b = 3.364, c = 5.600 Å), and is 6.7 Å thick, with its lowest 40% of atoms held and Ni and Si outermost. In rev-vdW-DF2 its surface energy is 16% above that of the lowest face that was tried, (111), at chemical potentials midway between those of the film's equilibria with its two neighbouring solids. In rev-vdW-DF2's tests of this slab with Cl, CO and an adatom, a finer k-mesh than the energies' moved an energy of adsorption by up to 0.01 eV (0.9%), a wider cell (where the site was the same) by 0.05 eV (3.9%), and more held layers by 0.03 eV (2.3%), where the percentages are of those energies' mean size. Large adsorbates in the wide cell also shift the top atoms sideways, by up to 0.5 Å, which those tests don't cover. ", "method": "Plane-wave PAW DFT in our DFT code. rev-vdW-DF2 made the structures and vibrations, from starts that learned potentials proposed, and r²SCAN+rVV10, optB88-vdW and RPBE are single points on those structures. optB88-vdW is close kin to rev-vdW-DF2, so their agreement shows little, and RPBE has no dispersion, so it binds large fragments too weakly. A star marks what is adsorbed. Each fragment is alone in its cell on a clean face, where a film that grows is crowded and rough. Energies are electronic, with no zero-point energy unless they say so. The slab is Ni60Si60, with its lowest 48 atoms held, in a cell of 1.73 nm² by 25 Å, with a dipole correction. Its k-mesh is 2×2 shifted for structures and 3×3 shifted for energies, which are extrapolated from a Gaussian smearing of 0.2 eV. Each energy had a search for lower electronic states. rev-vdW-DF2's also tested for a magnet, and the other methods have spin only where it found one. Wavenumbers are with the slab held still, so by the reduced mass the stretch of a bond to one of its atoms is too low, by up to about half where that atom is much the lighter. Reactants and products are each at their lowest found, and apart, from runs that aren't among those timed here. Atoms count as bonded within 1.22 times the sum of their covalent radii plus 0.1 Å, and hollows of different stacking aren't told apart.", "search": "The learned potential PET-MAD began 18 scans and 40 guesses with the bonds half made, and refined the lowest, which it also tried at 24 other places. Another learned potential climbed from 32 copies of the lowest tops. DFT tried 2 of the lowest paths, and a lower one may exist. Moves between sites and conformers are taken to be faster than the step. One calculator jumped between all these structures, which is the likely cause of any warning on its trajectory's energy.", "known_errors": ["Against 15 barriers of small molecules on Ru, Rh, Ir and NiAl, derived from measurements (three are those of functionals that match molecular beams, one of them RPBE), the mean absolute error was 0.41 eV (46% of the mean size) in rev-vdW-DF2, 0.50 (55%) in r²SCAN+rVV10, 0.35 (39%) in optB88-vdW and 0.16 (18%) in RPBE. On average rev-vdW-DF2 put the 7 from the gas 0.56 eV (77%) too low, the 5 splittings on the surface 0.29 eV (31%) too low and the 3 recombinations 0.28 eV (22%) too high. In rev-vdW-DF2, 29 differences between them of over 0.2 eV (0.87 on average) were 58% off, and 86% had the right sign. So rev-vdW-DF2 missed our pass mark (0.2 eV and 25%, with differences under 50% off and 85% right in sign). RPBE met it. Trends between faces are barely tested. No measured case had a halogen, a precursor or a large ligand, or was on Mo or a silicide.", "A random 162 steps were searched again on PET-MAD alone, about three times as hard and from another seed. In rev-vdW-DF2 its top was over 0.1 eV lower (about 14% of a typical barrier) in 24, and that much higher in 11. Only 10 of the lower ones were converged saddles that lead to the products, and those were at most 0.5 eV lower.", "As a test of the program alone, VASP made r²SCAN+rVV10 single points on the same structures for 1099 steps of smaller fragments without spin. Its barriers differed from our DFT code's by a mean 0.004 eV (0.6% of their mean size), and by at most 0.03."], "outcome": "The top is a saddle that was converged on DFT's forces, with a negative curvature along its mode. DFT relaxations from its two sides gave the structures before and after it. Those could stop at 0.05 eV/Å, so either may be a shelf and no true minimum.", "top_above_the_reactants_eV": {"rev-vdW-DF2": 0.31, "r²SCAN+rVV10": 0.36, "optB88-vdW": 0.34, "RPBE": 0.45, "range": "0.14 eV, 38% of their mean size (0.05 eV without RPBE)"}, "reaction_energy_eV": {"rev-vdW-DF2": -0.11, "r²SCAN+rVV10": -0.3, "optB88-vdW": -0.12, "RPBE": -0.12, "range": "0.19 eV, 117% of their mean size (0.19 eV without RPBE)", "signs": "agree"}, "rates": {"about": "By transition-state theory, at kT/h over the highest in free energy of the top and the two sides, with no tunnelling, diffusion or count of equivalent paths. Where two fragments meet, a constant is per site, and is to be multiplied by both coverages. The adsorbate's atoms vibrate harmonically on a rigid slab, with imaginary modes and those under 50 cm⁻¹ raised to that, which understates the entropy of what is loosely bound.", "°C": [200, 300, 400], "forward": {"rev-vdW-DF2_zero_point_change_to_the_top_eV": -0.02, "rev-vdW-DF2_prefactor_over_the_top_at_300_°C_per_s": "2.9e+12", "log10_rate_constant_per_s": {"rev-vdW-DF2": [9.3, 9.9, 10.3], "r²SCAN+rVV10": [8.9, 9.5, 10.0], "optB88-vdW": [9.0, 9.6, 10.1], "RPBE": [7.9, 8.7, 9.3], "range": [1.4, 1.2, 1.0], "range_without_RPBE": [0.4, 0.4, 0.3]}}, "backward": {"rev-vdW-DF2_zero_point_change_to_the_top_eV": 0.0, "rev-vdW-DF2_prefactor_over_the_top_at_300_°C_per_s": "1.6e+12", "log10_rate_constant_per_s": {"rev-vdW-DF2": [7.7, 8.5, 9.1], "r²SCAN+rVV10": [5.2, 6.4, 7.3], "optB88-vdW": [7.3, 8.2, 8.8], "RPBE": [6.1, 7.2, 7.9], "range": [2.5, 2.1, 1.8], "range_without_RPBE": [2.5, 2.1, 1.8]}}}, "in_rev-vdW-DF2": {"apart": {"cyclo[C(CH2CH3)(SiCl2)CHCHCHCH]*": "Si to 1 Ni; Cl to 1 Ni; C to 1 Si (×2); C to 1 Ni (×2)", "cyclo[C(CH2CH3)(SiCl)CHCHCHCH]*": "Si to 1 Ni and 2 Si; C to 1 Ni; C to 1 Si (×2)", "Cl*": "Cl to 1 Si"}, "along_the_path": {"before": {"eV_against_the_top_on_the_structures_mesh": -0.33, "parting_Si9–Cl10_Å": 2.16, "bonded": "Si to 1 Ni; Cl to 1 Ni; C to 1 Si (×2); C to 1 Ni (×2)"}, "top": {"eV_against_the_top_on_the_structures_mesh": 0.0, "parting_Si9–Cl10_Å": 2.69, "bonded": "Si to 2 Ni and 1 Si; Cl to 1 Si; C to 1 Si (×2); C to 1 Ni (×2)"}, "after": {"eV_against_the_top_on_the_structures_mesh": -0.17, "parting_Si9–Cl10_Å": 3.79, "bonded": "Si to 2 Ni; Cl to 1 Si; C to 1 Si (×2); C to 1 Ni (×2)"}}, "at_the_top": {"bonds_to_the_slab_Å": {"Si9–Ni(s)": [2.22, 2.79], "Si9–Si(s)": [2.83], "Cl10–Si(s)": [2.24], "C12–Si(s)": [1.95], "C14–Si(s)": [1.96], "C16–Ni(s)": [2.15], "C18–Ni(s)": [2.16]}, "own_bonds_Å": {"C1–C5": 1.53, "C5–C8": 1.54, "C8–Si9": 1.94, "Si9–Cl10": 2.69, "Si9–Cl11": 2.08, "C8–C12": 1.55, "C12–C14": 1.55, "C14–C16": 1.51, "C8–C18": 1.53, "C16–C18": 1.4}, "bader_charge_e": -1.57, "bader_charges_e": {"C1": 0.03, "C5": 0.05, "C8": -0.59, "Si9": 1.63, "Cl10": -0.69, "Cl11": -0.73, "C12": -0.59, "C14": -0.59, "C16": -0.11, "C18": -0.12}, "work_function_eV": {"clean": 5.02, "with_it": 4.59}, "d_band_centre_of_the_bonded_atoms_when_clean_eV": -1.77, "largest_move_of_a_slab_atom_Å": 0.34, "wavenumbers_cm-1": "22 59 73 89 108 111 132 156 181 196 224 239 264 281 325 341 374 454 467 518 573 669 715 749 764 784 863 882 897 928 941 966 1009 1050 1068 1077 1095 1116 1144 1192 1270 1283 1310 1367 1385 1424 1447 1453 2860 2911 2947 2951 3011 3023 3026 3061 3075", "structure_Å": "C1 0.00 0.00 4.69; H2 0.97 0.51 4.61; H3 -0.27 -0.01 5.76; H4 -0.75 0.60 4.16; C5 0.06 -1.43 4.16; H6 -0.90 -1.94 4.38; H7 0.83 -2.00 4.71; C8 0.33 -1.60 2.65; Si9 2.04 -1.03 1.94; Cl10 1.23 1.54 1.97; Cl11 3.40 -0.89 3.51; C12 -0.72 -0.99 1.69; H13 -1.00 0.05 1.89; C14 -1.91 -1.99 1.68; H15 -2.58 -1.82 2.56; C16 -1.17 -3.29 1.85; H17 -1.69 -4.24 2.00; C18 0.14 -3.08 2.30; H19 0.74 -3.85 2.78; Si(s) 0.07 -1.29 -0.07; Ni(s) 2.34 -2.01 -0.04; Ni(s) 3.62 0.20 0.00; Si(s) 0.36 2.05 -0.03; Si(s) -3.04 -1.77 0.10; Ni(s) 0.19 -3.59 0.21"}}, "notes": ["Whatever has over nine atoms other than H is in a wider cell than the rest. Each energy is taken against its own cell's clean slab."], "doubts": ["Some of these results are doubtful; see the notes after them."], "notes_on_the_results": {"doubts": ["On a rigid slab the saddle has no imaginary mode, so its lowest one is left out of the rates."]}, "run_times": ["a search for a fragment's poses with the learned potential PET-MAD (139 atoms): 1,121 s on 16 vCPUs (Intel Xeon).", "a search for a step's saddles with the learned potential PET-MAD (139 atoms): 2,659 s on 16 vCPUs (Intel Xeon).", "rev-vdW-DF2 search for a saddle and its ends in our DFT code, with the learned potential PET-MAD choosing the steps (139 atoms): 1,576 s on 16 vCPUs (AMD EPYC).", "rev-vdW-DF2 relaxation of a slab in our DFT code (120 atoms): 128 s on 16 vCPUs (Intel Xeon).", "rev-vdW-DF2 single point on a slab in our DFT code, with a search for lower electronic states, 3 runs (120 to 139 atoms): 95 to 1,036 s each on 16 vCPUs (Intel Xeon).", "r²SCAN+rVV10 single point on a slab in our DFT code, with a search for lower electronic states, 2 runs (120 to 139 atoms): 472 to 479 s each on 16 vCPUs (Intel Xeon).", "optB88-vdW single point on a slab in our DFT code, with a search for lower electronic states, 2 runs (120 to 139 atoms): 124 to 167 s each on 16 vCPUs (AMD EPYC, Intel Xeon).", "RPBE single point on a slab in our DFT code, with a search for lower electronic states, 2 runs (120 to 139 atoms): 90 to 119 s each on 16 vCPUs (AMD EPYC, Intel Xeon).", "searches for saddles and their ends with a learned potential, and not DFT (139 atoms): 22 s on one shared H100.", "rev-vdW-DF2 force constants of an adsorbate by finite differences in our DFT code, 4 runs (139 atoms): 944 to 1,704 s each on 16 vCPUs (AMD EPYC, Intel Xeon)."]}